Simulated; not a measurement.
{"formula": "SrCaHf2O6", "space_group": "Pmc2_1", "property": "relaxed structure and formation energy", "method": {"name": "r²SCAN", "program": "dft", "known_error": "On oxides and halides in our tests, it missed measured formation enthalpies by 0.07 eV per atom and volumes by 1% on average. Its competing phases and elements may have used any of our builds. Put on one zero, their energies agreed within 0.13 meV per atom in nine of ten, but about one magnetic run in fifty ended in another state."}, "notes": ["A learned potential took the relaxation's first steps, and DFT finished it. No distortion of lower symmetry was looked for, except any that an order of spins or orbitals brings, so the crystal may be unstable against one.", "The values with spin–orbit coupling rest on a further run, with no atom moved. All the others leave it out.", "The hull is built from a list of measured and predicted phases of these elements, in the same method. Most of those were relaxed by a learned potential and then loosely by DFT, which in a few left the potential's cell as it was.", "In our tests the cohesive energies of 22 transition metals missed by 0.4 eV per atom on average, and a compound carries its elements' errors in proportion.", "A label such as O1 counts that element's sites, in the structure's order.", "The formation energy is relative to fcc Sr (ferromagnetic in r²SCAN, unlike the real metal; the moments lower that metal by about 8 meV per Sr atom), fcc Ca, hcp Hf and O₂ molecules.", "Our list of phases has no other structure of this formula, so none was compared.", "The gap in r²SCAN is typically 20 to 30% too narrow, by our tests."], "values": {"formation_energy_eV_per_atom": -3.642, "energy_above_hull_meV_per_atom": 10, "cohesive_energy_eV_per_atom": 7.01, "band_gap_eV": 4.91, "gap_is_direct": true, "least_direct_gap_eV": 4.91, "density_g_per_cm3": 7.31, "volume_Å3_per_atom": 13.19, "magnetic_order": "none", "formation_energy_with_spin_orbit_eV_per_atom": -3.64, "band_gap_with_spin_orbit_eV": 4.82, "least_direct_gap_with_spin_orbit_eV": 4.82, "dimensions_of_bonding": 3, "is_polar": true, "nearest_neighbours_Å": {"Hf–O": 2.07, "Ca–O": 2.36, "Sr–O": 2.48}, "neighbours": {"Sr": "10 O at 2.48 to 3.23 Å [2 more O at 3.55 Å]", "Ca": "8 O at 2.36 to 2.79 Å", "Hf": "6 O at 2.07 to 2.10 Å [HfO₆ octahedron, angles 86 to 93°]", "O1": "2 Hf at 2.10 Å (156° apart) and 4 Sr (2 at 2.49 to 2.62 and 2 at 3.21 to 3.23 Å)", "O2": "2 Hf at 2.07 Å (147° apart) and 2 Ca at 2.36 and 2.48 Å", "O3": "2 Hf at 2.07 and 2.08 Å (153° apart), 2 Sr at 2.48 and 2.77 Å and 1 Ca at 2.79 Å", "O4": "2 Hf at 2.09 Å (151° apart), 2 Ca at 2.43 and 2.69 Å and 1 Sr at 2.90 Å"}, "shortest_distances_of_other_pairs_Å": {"Ca–Hf": 3.29, "Sr–Hf": 3.37, "Hf–Hf": 3.96, "Sr–Sr": 3.96, "Ca–Ca": 3.98}, "lowest_mixture_of_other_formulas": [{"formula": "CaHfO3", "space_group": "Pnma", "share_of_atoms": 0.5, "formation_energy_eV_per_atom": -3.654, "structure_is_from": "the Materials Project"}, {"formula": "SrHfO3", "space_group": "Pnma", "share_of_atoms": 0.5, "formation_energy_eV_per_atom": -3.652, "structure_is_from": "the Materials Project"}], "energy_above_that_mixture_meV_per_atom": 10}, "structure": {"cell": {"a": 8.074, "b": 5.661, "c": 5.77}, "sites": [["Sr", "2a", 0, 0.2396, 0], ["Ca", "2b", 0.5, 0.2573, 0.0815], ["Hf", "4c", 0.2549, 0.2489, 0.5367], ["O", "2a", 0, 0.3242, 0.5529], ["O", "2b", 0.5, 0.1512, 0.4994], ["O", "4c", 0.2118, 0.0429, 0.244], ["O", "4c", 0.3031, 0.4548, 0.8301]], "relaxed_in": "r²SCAN", "before_relaxation": {"source": "a calculated one from the Alexandria database", "space_group": "Pmc2_1", "cell": {"a": 8.123, "b": 5.696, "c": 5.802}, "sites": [["Sr", "2a", 0, 0.2396, 0], ["Ca", "2b", 0.5, 0.2573, 0.0782], ["Hf", "4c", 0.2548, 0.2491, 0.5353], ["O", "2a", 0, 0.3235, 0.5515], ["O", "2b", 0.5, 0.1531, 0.4999], ["O", "4c", 0.2121, 0.0411, 0.2447], ["O", "4c", 0.3021, 0.4563, 0.8276]]}}, "notes_on_the_results": {"notes": ["Through its 10 O, Sr shares faces with 2 Sr and 4 Hf, edges with 2 Sr, 2 Ca and 4 Hf, and corners with 4 Sr and 4 Ca. Through its 8 O, Ca shares faces with 2 Hf, edges with 2 Sr, 2 Ca and 4 Hf, and corners with 4 Sr, 2 Ca and 2 Hf. Through its 6 O, Hf shares faces with 2 Sr and 1 Ca, edges with 2 Sr and 2 Ca, and corners with 1 Ca and 6 Hf (Hf–O–Hf 147 to 156°).", "No moments survive from a start with parallel spins.", "The band gap is direct, at Γ."]}, "run_times": {"relaxation_and_ground_state": ["The learned potential PET-MAD, first guess at the structure, which DFT may not use (20 atoms): 12 s on 4 vCPUs (AMD EPYC).", "r²SCAN single point, 3 runs (20 atoms): from 13 s (24 k-points) to 43 s (150 k-points) on 4 vCPUs (AMD EPYC), summing to 87 s.", "r²SCAN relaxation (20 atoms, 36 k-points, 4 steps): 30 s on 4 vCPUs (AMD EPYC).", "r²SCAN single point with band energies (20 atoms, 36 k-points, bands at 72 k-points): 19 s on 16 vCPUs (AMD EPYC).", "r²SCAN single point with band energies (20 atoms, 36 k-points, bands at 4 k-points): 17 s on 4 vCPUs (AMD EPYC).", "r²SCAN+SOC single point with band energies (20 atoms, 24 k-points, bands at 13 k-points): 25 s on 16 vCPUs (AMD EPYC).", "Together these used 21 vCPU-minutes."]}}